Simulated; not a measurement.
{"formula": "Nd2Zn15Ge2", "space_group": "R-3m", "property": "optical response and colour of a metal", "method": {"name": "r²SCAN", "program": "our DFT code", "known_error": "In our tests on 21 metals, its reflectance near 633 nm missed the measured one by 4 percentage points in the median, but by 19 to 28 in copper, TiN and AuAl₂, and in an earlier test by 38 in VN."}, "notes": ["The spectrum is that of independent particles, without local fields or spin–orbit coupling. The free electrons' damping isn't calculated, but taken as 0.1 eV. The transitions between bands are smeared by 0.1 eV, and their lifetimes, which would smooth peaks and dips, are left out.", "A reflectance is a flat surface's at normal incidence, and the colour is that of its mirror reflection in daylight. They and ε are means over polarisations. The film is free-standing and has that mean ε, and the sunlight is AM1.5G. The sphere is far smaller than the wavelength, and a value for a range is a mean over photon energy. The dip is the lowest clear local minimum from 390 to 750 nm, and its place is only rough.", "The 4f electrons of Nd are held in the core, so every transition from or to them is missing.", "The lowest plasmon is taken as the first energy at which ε₁ rises through zero with an ε₂ under 2, or under 5 if that zero is sharp. The strongest peak of energy loss can lie far higher. Over 8 eV ε₁ often grazes zero, so the plasmon can be many eV wide, and another zero could have counted. Its energy hasn't been tested against measurement.", "The remaining notes are on the crystal's structure and ground state.", "Nd is calculated as trivalent, with its 4f electrons held in the core, so their moment and levels are left out. Its PAW file is pslibrary's, regenerated with an added f projector that was set by agreement with VASP."], "structure": {"cell": {"a": 9.184, "c": 12.744}, "sites": [["Nd", "6c", 0, 0, 0.3331], ["Zn", "9d", 0.5, 0, 0.5], ["Zn", "18f", 0.3132, 0, 0], ["Zn", "18h", 0.1603, 0.8397, 0.4919], ["Ge", "6c", 0, 0, 0.0986]], "relaxed_in": "r²SCAN", "starting_structure": "a measured one from the Crystallography Open Database"}, "values": {"unscreened_plasma_energy_of_free_electrons_eV": 4.13, "polarisation_of_plasmon_and_onset": "none, as they are those of the mean ε", "lowest_plasmon_eV": 13.38, "interband_onset_eV": null, "reflectance_percent": {"450 nm": 67, "550 nm": 62, "633 nm": 60, "650 nm": 61}, "permittivity_at_633_nm": {"ε1": -1.4, "ε2": 29}, "dip_in_reflectance": {"wavelength_nm": 610, "reflectance_percent": 60}, "interband_ε2": {"0.5 eV": 94, "0.75 eV": 85, "1 eV": 48, "1.25 eV": 37, "1.5 eV": 36, "2 eV": 29, "3 eV": 23, "5 eV": 5.5}, "plasmonic_quality_−ε1/ε2_at_633_nm": 0.05, "colour_CIELAB": {"L*": 83, "a*": -1, "b*": -4, "C*": 4}, "sunlight_absorbed_by_an_opaque_piece_percent": 34, "daylight_through_a_10_nm_film_percent": 12, "width_of_hyperbolic_range_eV": 0.0, "absorption_of_a_small_sphere_in_water_um2_per_um3": {"400 to 700 nm": 8.4, "700 to 1350 nm": 3.8}, "mean_interband_ε2_from_800_to_2500_nm": 57}, "ground_state": {"method": "r²SCAN", "program": "our DFT code", "energy_above_hull_meV_per_atom": 74, "magnetic_order_without_4f_moments": "none"}, "notes_on_the_results": {"notes": ["The mean ε₁ first rises through zero at 2.01 eV, but with an ε₂ of 29 that is too damped to count as a plasmon. The lowest zero that is sharp, or has little loss, is the plasmon at 13.38 eV.", "The mean ε₂ of the transitions between bands is already over 1 at 0.3 eV, the lowest energy that is looked at, so no onset is given. A clear window, in which it stays under 1 just above the plasmon, is looked for only where the plasmon lies under 5 eV.", "At 633 nm, by axis, ε is −6.2 + 31i across c and 8.3 + 25i along c. Depending on the polarisation, it reflects 64% across c and 53% along c, a contrast of 11 points.", "The absorption of a small sphere of it in water has no strong, clear peak between 0.5 and 5 eV, but rises to 59 μm² per μm³ by 5 eV. The sphere's plasmon needs ε₁ near −3.5 and a small ε₂.", "From 1.44 eV to 2.70 eV, ε₁ is negative for one polarisation and positive for another, and that is the widest of several such stretches. But to count as hyperbolic it has to be larger in size than ε₂ in both, and no such range is 0.05 eV wide. Within that stretch it comes nearest at 1.88 eV, where ε is −8.5 + 34i across c and 6.2 + 24i along c."]}, "run_times": {"this_property": ["Our DFT code, r²SCAN single point with independent-particle optics (19 atoms, 200 k-points, 219 bands, k·p interpolation between the k-points): 3.3 min on 4 vCPUs (AMD EPYC)."]}}